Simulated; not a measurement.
{"subject": "Diffusion of one Ru adatom at a B step (with a triangular microfacet), with In in every third site of its edge, of Ru(0001)", "series": ["Ru adatoms at a B step (with a triangular microfacet) of Ru(0001), with a solute in its edge, in which the solute changes"], "substrate": "The cell has InRu₁₀₇ and one adatom, in 8.07 × 19.12 Å at 90°, and is 24.6 Å high. It was cut from the hcp crystal (a = 2.691 Å in PBEsol, and r²SCAN+rVV10's c/a of 1.577), with close-packed rows along x, and its lowest 54 atoms are held. The slab is the vicinal (1 0 -1 8) face, whose straight steps have no kinks and lie only four or five rows apart. The added element's arrangement is a chosen model, and wasn't compared with others, such as mixed, clustered or misfitted ones. The clean slab was relaxed in each semilocal method, also from one random shake, which found nothing lower by over 0.02 eV. No other reconstruction was tried, whatever the real face does.", "method": {"PBEsol": "Plane-wave PAW in the DFT code, with a cutoff of 420 eV (the middle of a smooth one), 4 × 2 k-points shifted off Γ, Gaussian smearing of 0.15 eV extrapolated to zero, and a dipole correction. Spin is collinear, with a free moment. Each site and saddle is converged to 0.03 eV/Å on DFT's own forces, and each saddle's DFT curvature along its path is negative or nearly zero, unless a doubt says otherwise. Forces had an SCF tolerance of 1e-6 eV an atom, which is looser than the default. Each energy had the default, and the program's search for lower electronic states. In a magnetic slab that search keeps the order of the slab's moments.", "r²SCAN+rVV10": "Converged in the same way at its own lattice constant (+0.2%), with a cutoff of 450 eV. Its points began at PBEsol's, and it had no search of its own for other sites or paths.", "RPBE": "Converged in the same way at its own lattice constant (+1.6%), with a cutoff of 420 eV. Its points began at PBEsol's, and it had no search of its own for other sites or paths.", "search": "The learned potential PET-MAD-S v1.6.0 and then PET-OMAD-S v1.0.0, corrected to this case's 58 PBEsol points, proposed the structures. From 29 unlike places it found 16 sites and traced 12 paths between sites, and 6 exchanges with one surface atom, of which DFT followed the lowest if it came within about 0.6 eV of the hops. Every energy here is DFT's, but which sites a saddle joins, and the stability of each point in other directions, rest on that corrected potential.", "left_out": "The energies have no zero-point or thermal part, and no spin–orbit coupling. The cell is neutral, and the surface has no defects but those named."}, "known_errors": ["Against 5 measured barriers along steps, r²SCAN+rVV10's median error is 35% (0.27 eV), and against 10 measured Ehrlich–Schwoebel barriers it is 0.15 eV (120% of their mean size), with 0.68 eV the worst. PBEsol's are 39% and 136%, and RPBE's 30% and 98%. Always guessing the median measured value would err by 18% and 0.05 eV (44%), so both miss our marks. It was noticed afterwards that one measured descent probably counts from a trap at the step's brink. Counted so, r²SCAN+rVV10's median error falls to 0.10 eV (85%), which still misses. Real steps have kinks, at which descent can be easier. On flat faces, mostly of metals, r²SCAN+rVV10's barriers have a median error of 26% against 87 measurements, which misses our mark of 20%.", "Against 26 measured adsorption energies of metal atoms, nearly all on metals, r²SCAN+rVV10's median error is 26% (0.53 eV; always guessing the measured median gives 15%), and it binds too strongly in 21. That misses our mark of 10%.", "A harder search from other starts, begun on another potential, was made for 7 random cases of this sort (1 slower one had not ended, and may do worse). It changed none of 27 barriers by over 0.03 eV, and 1 more had a value in only one of the searches. Rearranged structures are only met by chance, and it met one over 0.1 eV below the usual search's lowest in none of those cases.", "In 4 random cases at steps, one more layer with a finer k-mesh and more vacuum changed barriers by a mean of 0.02 eV (4% of their mean size) and at most 0.05 eV, and adsorption energies by a mean of 0.01 eV (1% or less of their mean size) and at most 0.01 eV. It changed one case's Ehrlich–Schwoebel barriers by more, from +0.09 to -0.06 eV by a hop, and from -0.07 to -0.16 by exchange. Wider terraces weren't tried. "], "meanings": "An adsorption energy is from the clean slab and the free atom, and is negative where the atom binds. The terrace's hop runs along the step, between the first and second rows behind the edge's own. A barrier for descending counts from the lowest site at the brink, or from the terrace's if the brink has none. An Ehrlich–Schwoebel barrier is the descent's saddle less that of the terrace's hop. In an exchange the adatom takes the place of an atom of the edge, and pushes it out to the step's foot. Exchange on the terrace and along the foot isn't covered, though on some (100) faces it is the terrace's easier move.", "doubts": ["Some of these results are doubtful; see the notes after them."], "energies_eV": {"barrier for hopping along the step's foot": {"PBEsol": 1.198, "r²SCAN+rVV10": 1.175, "RPBE": 1.031}, "barrier for descending by a hop": {"PBEsol": 0.91, "r²SCAN+rVV10": 0.815, "RPBE": 0.731}, "energy at the step's foot, from the terrace": {"PBEsol": -0.617, "r²SCAN+rVV10": -0.611, "RPBE": -0.411}, "adsorption energy at the step's foot": {"PBEsol": -6.808, "r²SCAN+rVV10": -5.801, "RPBE": -5.141}, "adsorption energy in the rearranged structure": {"PBEsol": -7.371}}, "not_found": ["The barrier for descending by exchange isn't given in PBEsol, r²SCAN+rVV10 and RPBE. Its saddle lies 0.29, 0.34 and 0.28 eV above the lowest site, but it begins at another site, and in PBEsol the lowest way to there that was traced takes about 0.37 eV."], "agreement_between_methods": ["The barrier for hopping along the step's foot spans 0.167 eV among these 3 methods, or 15% of their mean size.", "The adsorption energy at the step's foot spans 1.667 eV among these 3 methods, or 28% of their mean size.", "They agree on the sign of each energy that more than one of them gives."], "rates_per_second": {"about": "At 25, 100, 250 and 400 °C, for crossing one copy of that saddle from the site that its barrier counts from, by transition-state theory with no tunnelling or recrossing. Every method takes PBEsol's prefactors, which treat the adatom alone, on a held slab, as a quantum harmonic oscillator. The prefactors haven't been checked against measurements, and an error of 0.1 eV in a barrier changes a rate 49-fold at 25 °C and 5.6-fold at 400 °C.", "hopping on the terrace": {"prefactor": "3.5e12, 3.5e12, 3.5e12, 3.5e12 (from vibrations of 3.5, 3.7 and 6.6 THz at the site, and 4.0 and 6.2 THz across the saddle)", "PBEsol": "4.9e-3, 4.7e0, 1.2e4, 9.1e5", "r²SCAN+rVV10": "6.0e1, 8.7e3, 2.5e6, 5.9e7", "RPBE": "2.9e-1, 1.2e2, 1.2e5, 5.6e6", "fastest_over_slowest": "1.2e4, 1.9e3, 2.1e2, 65"}, "hopping along the step's foot": {"prefactor": "1.8e12, 1.8e12, 1.8e12, 1.8e12 (from vibrations of 1.9, 3.6 and 6.1 THz at the site, and 3.9 and 6.0 THz across the saddle)", "PBEsol": "1.0e-8, 1.2e-4, 5.2e0, 1.9e3", "r²SCAN+rVV10": "2.5e-8, 2.4e-4, 8.7e0, 2.9e3", "RPBE": "6.8e-6, 2.2e-2, 2.1e2, 3.4e4", "fastest_over_slowest": "6.7e2, 1.8e2, 41, 18"}, "descending by a hop": {"prefactor": "2.9e12, 2.9e12, 2.8e12, 2.8e12 (from vibrations of 3.3, 3.4 and 6.5 THz at the site, and 3.9 and 6.6 THz across the saddle)", "PBEsol": "1.2e-3, 1.5e0, 4.9e3, 4.4e5", "r²SCAN+rVV10": "4.8e-2, 2.8e1, 4.0e4, 2.2e6", "RPBE": "1.3e0, 3.8e2, 2.6e5, 9.6e6", "fastest_over_slowest": "1.1e3, 2.6e2, 53, 22"}}, "sites_and_saddles_in_PBEsol": {"terrace site": {"nearest_neighbours_A": "1 Ru at 2.34, 2 Ru at 2.37", "distance_beyond_the_edge's_row_A": -3.72, "height_over_the_edge's_row_A": 1.71, "most_displaced_atom_of_the_slab": "Ru, by 0.18 Å", "adatom's_Bader_charge_e": -0.06, "adatom's_Hirshfeld_moment_muB": 0.0, "change_in_the_work_function_eV": -0.26, "atoms_around_the_adatom_A": "Ru 0.00 0.00 0.00; Ru 0.00 1.99 -1.23; Ru -1.45 -0.52 -1.79; Ru 1.45 -0.52 -1.80; Ru -2.68 1.78 -1.32; Ru 2.68 1.78 -1.32; Ru 0.00 -2.73 -2.35; Ru 0.00 0.78 -3.65"}, "saddle on the terrace": {"nearest_neighbours_A": "2 Ru at 2.29, 1 Ru at 2.65", "distance_beyond_the_edge's_row_A": -3.25, "height_over_the_edge's_row_A": 1.72, "most_displaced_atom_of_the_slab": "Ru, by 0.29 Å", "adatom's_Bader_charge_e": -0.06, "adatom's_Hirshfeld_moment_muB": 0.0, "change_in_the_work_function_eV": -0.25, "adatom's_rough_share_of_the_motion_along_the_path": 0.88, "atoms_around_the_adatom_A": "Ru 0.00 0.00 0.00; Ru -0.59 -1.06 -1.94; Ru 1.01 1.53 -1.37; Ru -1.82 1.38 -1.35; Ru 2.21 -0.92 -1.91; Ru -0.49 3.59 -0.94; Ru -3.21 -0.90 -1.94; Ru 0.86 0.33 -3.74; Ru 3.60 1.35 -1.45; Ru 0.87 -3.18 -2.48; Ru -0.45 2.59 -3.25; Ru -1.81 0.31 -3.77"}, "site at the brink": {"energy_over_the_terrace_site_eV": 0.344, "nearest_neighbours_A": "1 Ru at 2.36, 2 Ru at 2.37", "distance_beyond_the_edge's_row_A": -1.42, "height_over_the_edge's_row_A": 1.72, "most_displaced_atom_of_the_slab": "Ru, by 0.17 Å", "adatom's_Bader_charge_e": -0.08, "adatom's_Hirshfeld_moment_muB": 0.0, "change_in_the_work_function_eV": -0.23, "atoms_around_the_adatom_A": "Ru 0.00 0.00 0.00; Ru -1.42 -0.50 -1.81; Ru 1.47 -0.50 -1.79; Ru 0.07 1.92 -1.39; Ru -2.50 1.77 -1.34; In 2.84 1.93 -0.93; Ru 0.06 -2.68 -2.34; Ru 0.07 0.79 -3.67"}, "saddle of the descent by a hop": {"energy_over_the_terrace_site_eV": 1.254, "nearest_neighbours_A": "2 Ru at 2.26", "distance_beyond_the_edge's_row_A": 0.93, "height_over_the_edge's_row_A": 1.55, "most_displaced_atom_of_the_slab": "Ru, by 0.11 Å", "adatom's_Bader_charge_e": -0.02, "adatom's_Hirshfeld_moment_muB": 0.69, "cell's_moment_muB": 0.78, "change_in_the_work_function_eV": -0.25, "adatom's_rough_share_of_the_motion_along_the_path": 0.98, "atoms_around_the_adatom_A": "Ru 0.00 0.00 0.00; Ru 1.38 -0.56 -1.70; Ru -1.38 -0.56 -1.70; Ru 0.00 -2.74 -2.18; Ru 0.00 0.79 -3.46; In 4.04 -0.44 -1.31"}, "saddle of the descent by exchange, whose barrier isn't given": {"energy_over_the_terrace_site_eV": 0.638, "nearest_neighbours_A": "2 Ru at 2.35, 1 In at 2.61", "distance_beyond_the_edge's_row_A": -1.05, "height_over_the_edge's_row_A": 1.48, "most_displaced_atom_of_the_slab": "In, by 1.03 Å, with its neighbours 1 Ru at 2.61, 2 Ru at 2.71, 2 Ru at 3.01, 1 Ru at 3.02 Å", "adatom's_Bader_charge_e": -0.14, "adatom's_Hirshfeld_moment_muB": 0.0, "change_in_the_work_function_eV": -0.18, "adatom's_rough_share_of_the_motion_along_the_path": 0.47, "atoms_around_the_adatom_A": "Ru 0.00 0.00 0.00; Ru 1.41 -0.86 -1.67; Ru -1.41 -0.86 -1.67; In 0.00 2.50 -0.72; Ru 2.74 1.34 -1.17; Ru -2.75 1.34 -1.17; Ru 0.00 0.42 -3.51; Ru 0.00 -3.11 -2.20"}, "site at the step's foot": {"energy_over_the_terrace_site_eV": -0.617, "nearest_neighbours_A": "3 Ru at 2.47, 1 Ru at 2.66, 1 Ru at 2.67", "distance_beyond_the_edge's_row_A": 2.41, "height_over_the_edge's_row_A": -0.15, "most_displaced_atom_of_the_slab": "Ru, by 0.11 Å", "adatom's_Bader_charge_e": -0.06, "adatom's_Hirshfeld_moment_muB": 0.0, "change_in_the_work_function_eV": -0.05, "atoms_around_the_adatom_A": "Ru 0.00 0.00 0.00; Ru -1.39 1.22 -1.64; Ru 1.39 1.21 -1.64; Ru 0.00 -1.09 -2.22; Ru -1.26 -2.32 -0.39; Ru 1.26 -2.32 -0.39; Ru -2.71 -1.03 -2.19; Ru 2.71 -1.03 -2.19; Ru 0.00 3.53 -1.20; Ru 0.00 0.94 -3.89"}, "saddle along the step's foot": {"energy_over_the_terrace_site_eV": 0.581, "nearest_neighbours_A": "1 Ru at 2.42, 1 Ru at 2.51, 1 Ru at 2.52, 1 In at 2.60", "distance_beyond_the_edge's_row_A": 1.66, "height_over_the_edge's_row_A": -0.08, "most_displaced_atom_of_the_slab": "In, by 1.24 Å, with its neighbours 1 Ru at 2.60, 1 Ru at 2.69, 1 Ru at 2.72, 1 Ru at 3.01, 1 Ru at 3.06 Å", "adatom's_Bader_charge_e": -0.14, "adatom's_Hirshfeld_moment_muB": 0.0, "change_in_the_work_function_eV": -0.08, "adatom's_rough_share_of_the_motion_along_the_path": 0.71, "atoms_around_the_adatom_A": "Ru 0.00 0.00 0.00; Ru 1.16 -0.31 -2.10; Ru -0.19 1.95 -1.56; Ru -1.50 -0.30 -2.01; In -0.23 -2.40 0.96; Ru 2.44 -1.56 -0.28; Ru -2.87 -1.62 -0.26; Ru 2.51 1.96 -1.60; Ru -0.19 -2.58 -2.60; Ru -2.88 1.96 -1.61; Ru 1.22 -3.90 -0.78"}, "rearranged structure": {"energy_over_the_terrace_site_eV": -1.18, "nearest_neighbours_A": "1 Ru at 2.52, 1 Ru at 2.58, 1 Ru at 2.59, 1 Ru at 2.60, 1 Ru at 2.65, 1 Ru at 2.68, 1 Ru at 2.72, 1 In at 2.83", "distance_beyond_the_edge's_row_A": -0.0, "height_over_the_edge's_row_A": 0.03, "most_displaced_atom_of_the_slab": "In, by 2.64 Å, with its neighbours 1 Ru at 2.78, 2 Ru at 2.79, 2 Ru at 2.83 Å", "adatom's_Bader_charge_e": -0.12, "adatom's_Hirshfeld_moment_muB": 0.0, "change_in_the_work_function_eV": -0.02, "atoms_around_the_adatom_A": "Ru 0.00 0.00 0.00; Ru 0.01 -0.95 -2.33; Ru 1.36 -2.14 -0.50; Ru -1.33 -2.16 -0.51; Ru -1.33 1.36 -1.78; Ru 1.36 1.33 -1.85; Ru -2.68 0.00 -0.04; Ru 2.72 0.00 0.00; In 1.36 2.37 0.74; Ru -2.68 -0.96 -2.33; Ru 2.71 -0.95 -2.33; Ru -0.01 3.63 -1.34; Ru 0.00 1.04 -4.06"}}, "clean_surface": {"work_function_eV": {"PBEsol": 4.81, "r²SCAN+rVV10": 4.79, "RPBE": 4.51}, "largest_Hirshfeld_moment_of_an_atom_muB": {"PBEsol": 0.0, "r²SCAN+rVV10": 0.94, "RPBE": 0.0}}, "free_atom": {"moment_muB": {"PBEsol": 4.0, "r²SCAN+rVV10": 4.0, "RPBE": 4.0}}, "notes_on_the_results": {"doubts": ["The search met a structure in which the atom has gone beneath the surface, or displaced or reacted with its atoms, and which is 0.56 eV lower in PBEsol. So any barriers are those of a metastable adatom, and the barrier to that structure, which isn't given in PBEsol, may be lower.", "For the saddle on the terrace, site at the brink and site at the step's foot, the program warned in r²SCAN+rVV10 that it couldn't confirm the electronic state as the lowest.", "The methods give the adatom unlike spins at its lowest site, with 0.0 μB in PBEsol, 1.7 μB in r²SCAN+rVV10 and 0.0 μB in RPBE.", "The clean slab is magnetic in r²SCAN+rVV10 (up to 0.94 μB on an atom), but not in PBEsol and RPBE. That magnetism may be an error of the functional, which its values then carry."]}, "run_times": ["r²SCAN+rVV10 relaxation of a bulk metal in the DFT code (2 atoms): 12 s on 8 vCPUs (AMD EPYC).", "r²SCAN+rVV10 relaxation of a clean slab (108 atoms): 354 s on one H100.", "PBEsol relaxation of a bulk metal in the DFT code (2 atoms): 8 s on 8 vCPUs (AMD EPYC).", "PBEsol relaxation of a clean slab, 2 runs (108 atoms): 13 to 29 s each on one H100.", "search for sites and paths on the learned potential PET-MAD-S v1.6.0 (109 atoms): 1,215 s on 8 vCPUs (AMD EPYC).", "PBEsol single points that steer the search in the DFT code, 15 runs (109 atoms): 18 to 33 s each on one H100.", "search for sites and paths on the learned potential PET-OMAD-S v1.0.0, corrected to the DFT points so far, 3 runs (109 atoms): 268 to 635 s each on 16 vCPUs (AMD EPYC, Intel Xeon).", "PBEsol points that settle a minimum, and its search for lower states, in the DFT code, 4 runs (109 atoms): 38 to 58 s each on one H100.", "PBEsol points that settle a saddle, and its search for lower states, in the DFT code, 4 runs (109 atoms): 50 to 143 s each on one H100.", "search for sites and paths on the learned potential PET-OMAD-S v1.0.0, corrected to the DFT points so far, 2 runs (109 atoms): 276 to 460 s each on 8 vCPUs (AMD EPYC, Intel Xeon).", "PBEsol single point of a clean slab, with the search for lower states, in the DFT code (108 atoms): 27 s on one H100.", "PBEsol states of a free atom in the DFT code (1 atoms): 14 s on 8 vCPUs (AMD EPYC).", "PBEsol single points for the adatom's vibrations in the DFT code, 6 runs (109 atoms): 24 to 46 s each on one H100.", "r²SCAN+rVV10 single point of a clean slab, with the search for lower states, in the DFT code (108 atoms): 202 s on one H100.", "r²SCAN+rVV10 states of a free atom in the DFT code (1 atoms): 40 s on 8 vCPUs (AMD EPYC).", "r²SCAN+rVV10 points that settle a minimum, and its search for lower states, in the DFT code, 3 runs (109 atoms): 293 to 342 s each on one H100.", "r²SCAN+rVV10 points that settle a saddle, and its search for lower states, in the DFT code, 4 runs (109 atoms): 186 to 708 s each on one H100.", "RPBE relaxation of a bulk metal in the DFT code (2 atoms): 8 s on 8 vCPUs (AMD EPYC).", "RPBE relaxation of a clean slab, 2 runs (108 atoms): 27 to 34 s each on one H100.", "RPBE single point of a clean slab, with the search for lower states, in the DFT code (108 atoms): 31 s on one H100.", "RPBE states of a free atom in the DFT code (1 atoms): 16 s on 8 vCPUs (AMD EPYC).", "RPBE points that settle a minimum, and its search for lower states, in the DFT code, 3 runs (109 atoms): 40 to 71 s each on one H100.", "RPBE points that settle a saddle, and its search for lower states, in the DFT code, 4 runs (109 atoms): 65 to 89 s each on one H100."]}